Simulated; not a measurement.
{"formula": "Sr4OF6", "space_group": "P4_2/nmc", "property": "band gap", "method": {"name": "HSE06, without phonons or spin–orbit coupling, but for the values that name the coupling", "program": "dft"}, "values": {"band_gap_eV": 5.47, "gap_type": "direct", "valence_top_at": "Γ", "conduction_bottom_at": "Γ", "least_direct_gap_eV": 5.47, "band_gap_with_spin_orbit_eV": 5.47}, "structure": {"origin_choice": 2, "cell": {"a": 8.14, "c": 5.828}, "sites": [["Sr", "8g", 0.25, 0.0051, 0.046], ["O", "2a", 0.75, 0.25, 0.75], ["F", "4d", 0.25, 0.25, 0.2927], ["F", "8f", 0.5306, 0.4694, 0.25]], "relaxed_in": "r²SCAN", "starting_structure": "a calculated one from the Open Quantum Materials Database"}, "ground_state": {"method": "r²SCAN", "program": "dft", "energy_above_hull_meV_per_atom": 36, "band_gap_eV": 4.37, "magnetic_order": "none"}, "notes_on_the_results": {"notes": ["Spin–orbit coupling doesn't change the gap in r²SCAN on this structure, and so is taken not to change HSE06's."], "on_the_method": {"known_error": "In our tests on crystals other than halides to which it gave 4 to 6 eV, HSE06 missed 14 measured band gaps by 0.4 eV on average, nearly always too narrow, and 28 edges of absorption by as much, either way."}}, "run_times": {"this_property": ["HSE06 single point (22 atoms, 16 k-points): 14 s on 16 vCPUs (AMD EPYC).", "r²SCAN+SOC single point with band energies (22 atoms, 24 k-points, with a search for the band edges over many further k-points): 17 s on 16 vCPUs (AMD EPYC).", "Together these used 8.3 vCPU-minutes.", "Of these, the runs added for a study of the band edges with spin–orbit coupling (methods run: r²SCAN+SOC) used 4.5 vCPU-minutes.", "A calculation may also rest on runs that weren't added for it."]}}